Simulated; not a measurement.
{"formula": "LiLa4CuO8", "space_group": "Cmmm", "property": "Seebeck coefficient against doping and temperature", "of": {"carriers": "holes"}, "method": {"name": "Boltzmann equation at a constant relaxation time, on r²SCAN's bands with spin–orbit coupling", "program": "The DFT code and BoltzTraP2 26.3.1", "known_error": "In our only tests with gaps over 1 eV in r²SCAN, on three oxides and TiCoSb, whose gaps reach 2.2 eV, it fell short of all 14 measured coefficients, typically by a third."}, "notes": ["BoltzTraP2 interpolated the bands from 164 k-points that symmetry leaves distinct, and misses further points near the edges by about 1 meV.", "Each mass is that of one parabolic band with as many holes and the same conductivity or Seebeck coefficient. Those are of the holes alone, and count the undoped crystal's own among them.", "The values without an axis are for grains of all orientations side by side.", "While one sign of carrier conducts, the coefficient depends on how the relaxation time changes with energy, and not on its length. The second set of values has scattering in proportion to the density of states, which in doped crystals missed measurements by more, nearly always falling short, and sometimes had the wrong sign.", "The highest power factor is sought among the dopings of 10¹⁷ to 10²¹ per cm³ that give the coefficient the carriers' own sign, and leave the Fermi level within 0.5 eV of the gap.", "Doping only moves the Fermi level in the static crystal's bands, which is crude at 10²¹ per cm³. Phonon drag and polarons are left out, and whether the crystal can be so doped or so heated isn't calculated.", "The remaining notes are on the crystal's structure and ground state.", "In our tests on oxides and fluorides of Cu or Ag that is beyond divalent, the gap in r²SCAN was typically 45 to 65% narrower than HSE06's, which may itself be too wide."], "caution": "Some of these results are doubtful; see the notes after them.", "structure": {"cell": {"a": 5.267, "b": 13.195, "c": 5.259}, "sites": [["Li", "2a", 0, 0, 0], ["La", "4i", 0, 0.3609, 0], ["La", "4j", 0, 0.1377, 0.5], ["Cu", "2c", 0.5, 0, 0.5], ["O", "4i", 0, 0.1785, 0], ["O", "4j", 0, 0.3149, 0.5], ["O", "8o", 0.2578, 0, 0.2561]], "relaxed_in": "r²SCAN", "starting_structure": "a measured one from the Crystallography Open Database"}, "values": {"net_doping_per_cm3": [1e+18, 1e+19, 1e+20, 1e+21], "seebeck_coefficient_microvolt_per_K": {"300 K": [674, 476, 279, 95], "600 K": [735, 537, 338, 142], "900 K": [317, 555, 369, 170]}, "seebeck_coefficient_with_scattering_by_density_of_states_microvolt_per_K": {"300 K": [639, 441, 246, 62], "600 K": [702, 504, 306, 110], "900 K": [166, 528, 347, 152]}, "seebeck_coefficient_by_axis_microvolt_per_K": {"a": {"300 K": [680, 482, 287, 109], "600 K": [747, 550, 352, 156], "900 K": [-192, 533, 379, 180]}, "b": {"300 K": [673, 475, 278, 94], "600 K": [734, 536, 338, 141], "900 K": [730, 566, 368, 168]}, "c": {"300 K": [675, 477, 279, 82], "600 K": [723, 526, 328, 128], "900 K": [-375, 489, 363, 166]}}, "conductivity_over_relaxation_time_1e18_per_ohm_m_s": {"300 K": [0.013, 0.13, 1.3, 11], "600 K": [0.0099, 0.099, 0.98, 8.5], "900 K": [0.014, 0.074, 0.72, 6.3]}, "conductivity_over_relaxation_time_by_axis_1e18_per_ohm_m_s": {"a": {"300 K": [0.0039, 0.039, 0.39, 3.7], "600 K": [0.0033, 0.033, 0.33, 3.0], "900 K": [0.0091, 0.027, 0.26, 2.3]}, "b": {"300 K": [0.032, 0.32, 3.1, 27], "600 K": [0.024, 0.24, 2.4, 20], "900 K": [0.025, 0.18, 1.7, 15]}, "c": {"300 K": [0.0033, 0.033, 0.33, 3.0], "600 K": [0.0024, 0.024, 0.24, 2.0], "900 K": [0.0084, 0.018, 0.17, 1.5]}}, "undoped_seebeck_coefficient_microvolt_per_K": {"600 K": 43, "900 K": -72}, "undoped_seebeck_coefficient_with_scattering_by_density_of_states_microvolt_per_K": {"600 K": -147, "900 K": -232}, "undoped_seebeck_coefficient_by_axis_microvolt_per_K": {"a": {"600 K": -660, "900 K": -513}, "b": {"600 K": 1097, "900 K": 774}, "c": {"600 K": -788, "900 K": -610}}, "undoped_conductivity_over_relaxation_time_1e18_per_ohm_m_s": {"600 K": 0.00023, "900 K": 0.013}, "undoped_conductivity_over_relaxation_time_by_axis_1e18_per_ohm_m_s": {"a": {"600 K": 0.0002, "900 K": 0.012}, "b": {"600 K": 0.00029, "900 K": 0.014}, "c": {"600 K": 0.0002, "900 K": 0.012}}, "undoped_carriers_of_each_sign_per_cm3": {"600 K": 1.2e+16, "900 K": 7.8e+17}, "fermi_level_below_the_valence_band_top_eV": {"300 K": [-0.14, -0.08, -0.02, 0.07], "600 K": [-0.34, -0.22, -0.1, 0.04], "900 K": [-0.53, -0.38, -0.2, -0.01]}, "conductivity_mass_in_electron_masses": {"300 K": [2.2, 2.2, 2.2, 2.5], "600 K": [2.8, 2.8, 2.9, 3.3], "900 K": [3.8, 3.8, 3.9, 4.4]}, "seebeck_mass_in_electron_masses": {"300 K": [4.1, 4.1, 4.0, 3.4], "600 K": [3.2, 3.2, 3.2, 2.8], "900 K": [2.7, 2.7, 2.7, 2.4]}, "highest_power_factor_over_relaxation_time_1e10_W_per_m_K2_s": {"300 K": 13, "600 K": 19, "900 K": 19}, "doping_at_that_power_factor_per_cm3": {"300 K": 4e+20, "600 K": 6e+20, "900 K": 7e+20}, "seebeck_coefficient_at_that_power_factor_microvolt_per_K": {"300 K": 168, "600 K": 187, "900 K": 196}, "gap_of_these_bands_eV": 1.14}, "ground_state": {"method": "r²SCAN", "program": "dft", "energy_above_hull_meV_per_atom": 0, "magnetic_order": "none"}, "notes_on_the_results": {"notes": ["The undoped crystal's own electrons and holes change the coefficient by 10 μV/K or more up to 10¹⁹ per cm³ at 900 K, and the second set's often at heavier doping and lower temperature too. Those values hang on the gap, and on giving electrons and holes the same relaxation time. r²SCAN usually makes a gap too narrow. HSE06 gives these bands a gap of 2.64 eV.", "The bands have a gap of 1.14 eV, against a gap of 1.14 eV without spin–orbit coupling. r²SCAN puts empty f bands too low and filled ones too high, so these results would be unreliable if the narrow f bands of La lay near a band edge, which this calculation doesn't tell.", "Within 0.3 eV of their top, the valence bands have maxima at the zone-boundary point k = (0, 1, 0.5) (one valley). Here k is in the reciprocal axes of the conventional cell. Valleys with a barrier of under 15 meV between them count as one.", "The undoped values hang on the gap, and the coefficient above all on the assumption that electrons and holes have the same relaxation time. At 600 K the two sets disagree even in its sign, so the bands alone don't settle it. At 600 K they hold only for a perfect crystal, since a real one's defects can outnumber so few carriers. At 600 K the coefficient can be tens of μV/K off, since the sums count no state over 18 kT from the Fermi level. At 300 K the gap is too wide for the sums to give them.", "The remaining notes are on the crystal's structure and ground state.", "Learned potentials relaxed some other structures of this formula and put them higher, and DFT didn't calculate them, so one may still be lower."]}, "run_times": {"this_property": ["r²SCAN+SOC single point with band energies, 2 runs (14 atoms, 75 k-points): 18 s (bands at 42 k-points) and 42 s (bands at 162 k-points) on 16 vCPUs (AMD EPYC).", "BoltzTraP2, band interpolation and Boltzmann transport (14 atoms, 11 bands, 164 irreducible k-points): 6 s on 4 vCPUs (Intel Xeon).", "BoltzTraP2, band interpolation and search for valleys (14 atoms, 11 bands, 164 irreducible k-points): 2 s on 4 vCPUs (Intel Xeon).", "Together these used 17 vCPU-minutes."]}}